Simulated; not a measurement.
{"formula": "Sc5Pd6In", "space_group": "Immm", "property": "relaxed structure and formation energy", "method": {"name": "r²SCAN", "program": "dft", "known_error": "On alloys and other crystals with few anions or none in our tests, it missed measured formation enthalpies by 0.05 eV per atom and volumes by 1.5% on average. Its competing phases and elements may have used any of our builds. Put on one zero, their energies agreed within 0.13 meV per atom in nine of ten, but about one magnetic run in fifty ended in another state."}, "notes": ["A learned potential took the relaxation's first steps, and DFT finished it. No distortion of lower symmetry was looked for, except any that an order of spins or orbitals brings, so the crystal may be unstable against one.", "The hull is built from a list of measured and predicted phases of these elements, in the same method. Most of those were relaxed by a learned potential and then loosely by DFT, which in a few left the potential's cell as it was.", "In our tests the cohesive energies of 22 transition metals missed by 0.4 eV per atom on average, and a compound carries its elements' errors in proportion.", "The states at the Fermi level are averaged over about 0.1 eV.", "A label such as Sc1 counts that element's sites, in the structure's order.", "The formation energy is relative to hcp Sc (ferromagnetic in r²SCAN, unlike the real metal; the moments lower that metal by about 40 meV per Sc atom), fcc Pd (ferromagnetic in r²SCAN, unlike the real metal; the moments lower that metal by about 10 meV per Pd atom) and tetragonal In.", "Our list of phases has no other structure of this formula, so none was compared."], "structure": {"cell": {"a": 4.649, "b": 6.596, "c": 13.891}, "sites": [["Sc", "2a", 0, 0, 0], ["Sc", "4i", 0, 0, 0.3403], ["Sc", "4j", 0.5, 0, 0.1692], ["Pd", "4h", 0, 0.2688, 0.5], ["Pd", "8l", 0, 0.2425, 0.1714], ["In", "2d", 0.5, 0, 0.5]], "relaxed_in": "r²SCAN", "before_relaxation": {"source": "a calculated one from the Alexandria database", "space_group": "Immm", "cell": {"a": 4.67, "b": 6.641, "c": 13.994}, "sites": [["Sc", "2a", 0, 0, 0], ["Sc", "4i", 0, 0, 0.3401], ["Sc", "4j", 0.5, 0, 0.169], ["Pd", "4h", 0, 0.2694, 0.5], ["Pd", "8l", 0, 0.2427, 0.1719], ["In", "2d", 0.5, 0, 0.5]]}}, "values": {"formation_energy_eV_per_atom": -0.893, "energy_above_hull_meV_per_atom": 7, "cohesive_energy_eV_per_atom": 4.82, "band_gap_eV": 0.0, "states_at_fermi_level_per_eV_per_atom": 0.56, "unenhanced_sommerfeld_coefficient_mJ_per_K2_per_mol_of_atoms": 1.33, "density_g_per_cm3": 7.63, "volume_Å3_per_atom": 17.75, "magnetic_order": "none", "dimensions_of_bonding": 3, "is_polar": false, "nearest_neighbours_Å": {"Sc–Pd": 2.78, "Pd–In": 2.92}, "neighbours": {"Sc1": "8 Pd (4 at 2.78 and 4 at 2.87 Å), 2 In at 3.30 Å and 4 Sc at 3.31 Å", "Sc2": "8 Pd (4 at 2.84 and 4 at 2.88 Å), 2 In at 3.21 Å and 4 Sc (2 at 3.30 and 2 at 3.32 Å)", "Sc3": "8 Pd (2 at 2.79, 2 at 2.80 and 4 at 2.82 Å) and 6 Sc (2 at 3.30, 2 at 3.31 and 2 at 3.32 Å)", "Pd1": "6 Sc (2 at 2.78, 2 at 2.80 and 2 at 2.84 Å), 2 In at 2.92 Å and 5 Pd (1 at 3.05 and 4 at 3.33 Å)", "Pd2": "7 Sc at 2.79 to 2.88 Å, 1 In at 2.93 Å and 6 Pd at 3.19 to 3.40 Å", "In": "8 Pd (4 at 2.92 and 4 at 2.93 Å) and 6 Sc (4 at 3.21 and 2 at 3.30 Å)"}, "lowest_mixture_of_other_formulas": [{"formula": "ScPd", "space_group": "Pm-3m", "share_of_atoms": 0.667, "formation_energy_eV_per_atom": -0.908, "structure_is_from": "the Materials Project"}, {"formula": "ScPd2In", "space_group": "Fm-3m", "share_of_atoms": 0.333, "formation_energy_eV_per_atom": -0.882, "structure_is_from": "the Materials Project"}], "energy_above_that_mixture_meV_per_atom": 7}, "notes_on_the_results": {"notes": ["The relaxed crystal is itself among the listed phases, one from Alexandria.", "No lower state came from starting with parallel or opposed spins."]}, "run_times": {"relaxation_and_ground_state": ["The learned potential PET-MAD, first guess at the structure, which DFT may not use (12 atoms): 13 s on 4 vCPUs (AMD EPYC).", "r²SCAN single point, 9 runs (12 atoms): from 11 s (48 k-points, spin-polarised) to 27 s (144 k-points, spin-polarised, light settings) on 4 vCPUs (AMD EPYC), summing to 2.7 min.", "r²SCAN single point, 2 runs: 9 s (12 atoms, 432 k-points) and 16 s (24 atoms, 72 k-points, spin-polarised, light settings) on 16 vCPUs (AMD EPYC).", "r²SCAN relaxation (12 atoms, 200 k-points, 5 steps): 14 s on 16 vCPUs (AMD EPYC).", "r²SCAN single point with band energies (12 atoms, 192 k-points, bands at 175 k-points): 15 s on 16 vCPUs (AMD EPYC).", "Together these used 26 vCPU-minutes."]}}